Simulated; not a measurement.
{"formula": "InAlSb2", "space_group": "I-42d", "property": "point defect", "of": {"defect": "O on Sb's site"}, "method": {"name": "r²SCAN+rVV10 supercell at one k-point, searched from several starting structures in PBEsol, corrected for its size, and set against HSE06's band edges", "program": "VASP 6.6.1, with our DFT code for the band edges and the permittivity, and pydefect 0.10.1 for the correction", "known_error": "Twenty donors' levels were 0.15 eV from measured ones on average, but the seven deeper than 0.1 eV were 0.4 off and the worst 1.4; formation energies were 0.5 eV off for Schottky and Frenkel pairs, nearly all in halides, and a like calculation of neutral oxygen vacancies was 0.8 eV off."}, "notes": ["Charges from +1 to −3 were calculated, in a supercell of 48 atoms whose images lie 11.8 Å apart. There, at one mean-value k-point, away from Γ, VASP relaxed 17 defect structures with PBEsol, and then, with r²SCAN+rVV10, the best at each charge that the defect held. A relaxation stops, often at its first step in the second functional, once it is predicted to gain under 4 meV more in the first or 8 meV in the second, and that gain is counted. One that runs out of steps may have up to 50 meV left. The size correction (after Kumagai and Oba) uses a static permittivity of 13.6 to 13.8 by axis.", "O₂ is taken as no richer than at 1000 K and 1 bar, and all else is at 0 K.", "Only the nearest neighbours are listed, so longer bonds may be left out.", "The remaining notes are on the crystal's structure and ground state.", "Without spin–orbit coupling, a narrow gap in r²SCAN+rVV10 of a compound of Sb, Te, Hg or Tl can be too wide as well as too narrow.", "With spin–orbit coupling a gap in r²SCAN+rVV10 is usually too narrow, so it needn't be nearer the real one than the gap without."], "caution": "Some of these results are doubtful; see the notes after them.", "structure": {"cell": {"a": 6.335, "c": 12.634}, "sites": [["In", "4a", 0, 0, 0], ["Al", "4b", 0, 0, 0.5], ["Sb", "8d", 0.271, 0.25, 0.125]], "relaxed_in": "r²SCAN+rVV10", "starting_structure": "a calculated one from the Alexandria database"}, "values": {"host_band_gap_eV": 1.33, "stable_charges": [1, -1], "further_charges_may_be_stable": true, "transition_levels": [{"charges": "+1/-1", "above_valence_band_eV": 0.39, "below_conduction_band_eV": 0.94}], "formation_energy_with_fermi_level_at_valence_band_top_eV": {"+1": 2.63, "0": 3.24, "-1": 3.41}, "formation_energy_with_fermi_level_in_mid_gap_eV": 2.74, "growth_for_these_energies": {"favours_the_defect": "most", "chemical_potentials_from_elements_at_0_K_eV": {"O": -5.56, "Sb": -0.4}, "in_equilibrium_with": ["elemental In", "solid InSb from the Materials Project", "solid Al₂O₃ from the Materials Project"]}, "capture_of_a_carrier": {"charge_before": 1, "captures": "electron", "zero_phonon_line_eV": 0.71, "relaxation_energy_eV": 0.51, "mean_phonon_energy_meV": 13, "huang_rhys_factor": 39.7, "classical_barrier_to_nonradiative_capture_eV": 0.02, "emission_peak_if_radiative_eV": null, "emission_width_at_300_K_eV": null}}, "ground_state": {"method": "r²SCAN+rVV10", "program": "our DFT code", "energy_above_hull_meV_per_atom": 0, "magnetic_order": "none"}, "notes_on_the_results": {"notes": ["Aligned by the mean electrostatic potential, HSE06's valence-band top lies 0.17 eV below r²SCAN+rVV10's, and its conduction-band bottom 0.07 eV above r²SCAN+rVV10's, whose gap is 1.09 eV with the supercell's settings. These values leave out spin–orbit coupling, which narrows the ground state's gap by 0.20 eV. Unless it is said below, a deep level stays put while those edges move, so its depth changes by that edge's shift.", "The level (+1/−1) takes more than one electron at once (negative U), and there the charge 0 lies 0.23 eV higher.", "At a charge of +1, it has 2 Al at 1.75 Å, where Sb had 2 Al at 2.67 Å and 2 In at 2.82 Å (of which 2 In are now 3.86 to 4.01 Å away), and lies 0.9 Å off the site. At a charge of −1, it has 2 Al at 1.75 Å, where Sb had 2 Al at 2.67 Å and 2 In at 2.82 Å (of which 2 In are now 3.14 to 3.25 Å away), and lies 1.1 Å off the site, and 2 In atoms have moved 0.7 Å towards the defect's site. At a charge of −2, with one unpaired electron and 48% of the atoms' spin on two In, it has 2 Al at 1.74 Å, where Sb had 2 Al at 2.67 Å and 2 In at 2.82 Å (of which 2 In are now 3.11 to 3.17 Å away), and lies 1.2 Å off the site, and 2 In atoms have moved 0.7 Å towards the defect's site.", "At a charge of +1 the defect can capture an electron from the conduction-band bottom, which frees 0.71 eV. The atoms then move, by 11.6 amu^½ Å in mass-weighted distance, and give 0.51 eV to phonons, so the emission peaks at 0.20 eV. By the forces that set off that motion, the phonons' mean energy is 13 meV, and so the Huang–Rhys factor is 40. That makes the band 0.19 eV wide at half its height in the cold, and 0.39 eV at 300 K. The two states' parabolas cross 0.02 eV up, which is the classical barrier to capture without light. Any error in HSE06's gap passes into these energies. This capture is at the level (+1/0), 0.62 eV above the valence-band top and 0.71 eV below the conduction-band bottom. That isn't among the levels above, since the state at a charge of 0 misses being stable by 0.23 eV where it comes nearest. In that state, with one unpaired electron and 41% of the atoms' spin on two In, it has 2 Al at 1.75 Å, where Sb had 2 Al at 2.67 Å and 2 In at 2.82 Å (of which 2 In are now 3.19 to 3.42 Å away), and lies 0.9 Å off the site. Stiff modes rule the phonons' mean energy, so the Huang–Rhys factor is a lower bound. By these energies so much of what the capture frees goes to phonons that it would hardly give light, so its peak and width are only for information. In our tests in GaN, this method's emission peaks were 0.15 to 0.9 eV too low.", "At a charge of −2 the last electron lies on the host, is repelled by the defect, and is bound by less than the conduction-band bottom moves from r²SCAN to HSE06, so that charge isn't counted. Whether a charge more negative than −1 is stable isn't known, since that turns on an energy that this method can't give.", "These numbers aren't settled, and are only for information. With the Fermi level at the valence-band top, the formation energy came out at 4.69 eV at a charge of −2 and 6.21 eV at −3. Counted from the valence-band top, the runs put the level (−1/−2) at 1.29 eV."]}, "run_times": {"this_property": ["Our DFT code, r²SCAN single point, 2 runs (8 atoms): 6 s (36 k-points) and 11 s (147 k-points) on 4 vCPUs (AMD EPYC).", "Our DFT code, r²SCAN single point with band energies, 3 runs (8 atoms): from 6 s (36 k-points, bands at 7 k-points) to 11 s (36 k-points, bands at 39 k-points) on 4 vCPUs (AMD EPYC), summing to 26 s.", "Our DFT code, HSE06 single point with band energies (8 atoms, 75 k-points, bands at 2 k-points): 57 s on 16 vCPUs (AMD EPYC).", "Our DFT code, r²SCAN DFPT Γ-point phonons, permittivity and Born charges with their ground state (8 atoms, 5×5×5 k-mesh, further k-points of its own for the field's response): 41 s on 16 vCPUs (AMD EPYC).", "pydefect, finite-size charge corrections, 19 runs: 2 to 3 s each on 4 vCPUs (AMD EPYC), summing to 46 s.", "Its runs, timed or not, include those on the perfect crystal, and any on an element, but not those behind its hull of competing phases."]}}